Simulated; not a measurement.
{"formula": "C5H5CdIN6O", "space_group": "P2_1/c", "property": "relaxed structure and formation energy", "method": {"name": "r²SCAN+rVV10", "program": "dft", "known_error": "On molecular and organic crystals with hydrogen in our tests, none with a Hubbard U, it put 14 formation energies 0.1 eV per atom below their measured enthalpies, and made volumes 5% too small, on average. Its competing phases and elements may have used any of our builds. Put on one zero, their energies agreed within 0.13 meV per atom in nine of ten, but about one magnetic run in fifty ended in another state."}, "notes": ["The values with spin–orbit coupling rest on a further run, with no atom moved. All the others leave it out.", "The hull is built from a list of measured and predicted phases of these elements, in the same method. Most of those were relaxed by a learned potential and then loosely by DFT, which in a few left the potential's cell as it was.", "The formation energy leaves out zero-point energy, which matters with so much hydrogen.", "An organic compound can lie far above the hull and still keep, since its bonds change only over high barriers.", "The groups are judged by their atoms' distances, and leave out bonds to metals.", "A label such as C1 counts that element's sites, in the structure's order.", "The formation energy is relative to hcp Cd, graphite, O₂ molecules, N₂ molecules, H₂ molecules and solid I₂.", "Our list of phases has no other structure of this formula, so none was compared.", "The gap in r²SCAN+rVV10 is typically 20 to 30% too narrow, by our tests.", "With spin–orbit coupling a gap in r²SCAN+rVV10 is usually too narrow, so it needn't be nearer the real one than the gap without."], "caution": "Some of these results are doubtful; see the notes after them.", "structure": {"cell": {"a": 7.173, "b": 10.095, "c": 15.936, "beta": 112.76}, "sites": [["Cd", "4e", 0.2431, 0.0555, 0.1474], ["C", "4e", 0.0912, 0.745, 0.3234], ["C", "4e", 0.09, 0.1705, 0.8483], ["C", "4e", 0.1794, 0.659, 0.7878], ["C", "4e", 0.1835, 0.239, 0.3114], ["C", "4e", 0.1954, 0.689, 0.4133], ["O", "4e", 0.283, 0.2509, 0.0774], ["N", "4e", 0.0888, 0.618, 0.7023], ["N", "4e", 0.0931, 0.1973, 0.2262], ["N", "4e", 0.1098, 0.6046, 0.4518], ["N", "4e", 0.2578, 0.573, 0.5307], ["N", "4e", 0.3901, 0.709, 0.4664], ["N", "4e", 0.4253, 0.6349, 0.5395], ["H", "4e", 0.1613, 0.1394, 0.9185], ["H", "4e", 0.2982, 0.1696, 0.6141], ["H", "4e", 0.325, 0.6156, 0.8282], ["H", "4e", 0.3337, 0.2014, 0.3506], ["H", "4e", 0.4042, 0.2472, 0.0619], ["I", "4e", 0.3667, 0.5428, 0.2132]], "relaxed_in": "r²SCAN+rVV10", "before_relaxation": {"source": "a measured one from the Crystallography Open Database", "space_group": "P2_1/c", "cell": {"a": 7.276, "b": 10.159, "c": 16.055, "beta": 112.55}, "sites": [["Cd", "4e", 0.2351, 0.0512, 0.1452], ["C", "4e", 0.0884, 0.7437, 0.322], ["C", "4e", 0.0963, 0.1694, 0.8455], ["C", "4e", 0.1739, 0.6631, 0.7857], ["C", "4e", 0.1852, 0.2413, 0.3084], ["C", "4e", 0.1907, 0.6885, 0.4124], ["O", "4e", 0.2852, 0.2456, 0.0763], ["N", "4e", 0.0832, 0.6193, 0.7018], ["N", "4e", 0.0947, 0.1971, 0.225], ["N", "4e", 0.1051, 0.606, 0.4499], ["N", "4e", 0.2491, 0.5776, 0.5301], ["N", "4e", 0.3808, 0.7109, 0.4654], ["N", "4e", 0.4129, 0.6388, 0.5391], ["H", "4e", 0.1631, 0.1432, 0.905], ["H", "4e", 0.2892, 0.1829, 0.6046], ["H", "4e", 0.2987, 0.6298, 0.8209], ["H", "4e", 0.3124, 0.2111, 0.3429], ["H", "4e", 0.3781, 0.233, 0.0573], ["I", "4e", 0.3846, 0.5396, 0.2199]]}}, "values": {"formation_energy_eV_per_atom": -0.124, "energy_above_hull_meV_per_atom": 234, "cohesive_energy_eV_per_atom": 4.58, "band_gap_eV": 2.58, "gap_is_direct": true, "least_direct_gap_eV": 2.58, "density_g_per_cm3": 2.52, "volume_Å3_per_atom": 14.0, "magnetic_order": "none", "formation_energy_with_spin_orbit_eV_per_atom": -0.122, "band_gap_with_spin_orbit_eV": 2.38, "least_direct_gap_with_spin_orbit_eV": 2.38, "covalent_groups_of_non_metals_per_formula_unit": {"C5H3N6": 1, "H2O": 1}, "dimensions_of_bonding": 2, "is_polar": false, "nearest_neighbours_Å": {"O–H": 0.97, "C–H": 1.08, "N–N": 1.31, "C–N": 1.33, "Cd–N": 2.3, "H–I": 2.59}, "neighbours": {"Cd": "4 N (1 at 2.30, 2 at 2.41 and 1 at 2.46 Å), 1 O at 2.34 Å and 1 I at 2.82 Å [CdN₄OI octahedron, angles 70 to 106°]", "C1": "1 N at 1.34 Å and 2 C at 1.39 and 1.45 Å", "C2, C3 and C4": "1 H at 1.08 Å, 1 N at 1.33 Å and 1 C at 1.39 Å (N–C–C 121°)", "C5": "2 N at 1.33 and 1.34 Å and 1 C at 1.45 Å", "O": "2 H at 0.97 and 0.99 Å (106° apart) and 1 Cd at 2.34 Å", "N1 and N2": "2 C at 1.33 to 1.34 Å (118° apart) and 1 Cd at 2.41 Å", "N3": "1 C at 1.33 Å, 1 N at 1.33 Å (C–N–N 104°) and 1 Cd at 2.46 Å", "N4": "2 N at 1.31 and 1.33 Å (110° apart) and 1 Cd at 2.30 Å", "N5": "1 N at 1.32 Å and 1 C at 1.34 Å (N–N–C 106°)", "N6": "2 N at 1.31 and 1.32 Å (109° apart)", "H1, H3 and H4": "1 C at 1.08 Å", "H2": "1 O at 0.97 Å, facing 1 I at 2.59 Å (O–H···I 176°)", "H5": "1 O at 0.99 Å, facing 1 N at 1.74 Å (O–H···N 169°)", "I": "1 H at 2.59 Å (bonded to another atom) and 1 Cd at 2.82 Å"}, "lowest_mixture_of_other_formulas": [{"formula": "Cd(NH3)2I2", "space_group": "C2/m", "share_of_atoms": 0.289, "formation_energy_eV_per_atom": -0.53, "structure_is_by_analogy": true}, {"formula": "C3H6N6", "space_group": "P2_1/c", "share_of_atoms": 0.263, "formation_energy_eV_per_atom": -0.23}, {"formula": "C", "share_of_atoms": 0.184}, {"formula": "N2", "space_group": "P4_2/mnm", "share_of_atoms": 0.14, "formation_energy_eV_per_atom": -0.047, "structure_is_from": "the Materials Project"}, {"formula": "CdCO3", "space_group": "R-3c", "share_of_atoms": 0.088, "formation_energy_eV_per_atom": -1.547, "structure_is_from": "the Materials Project"}, {"formula": "CdCN2", "space_group": "R-3m", "share_of_atoms": 0.035, "formation_energy_eV_per_atom": -0.051, "structure_is_from": "the Materials Project"}], "energy_above_that_mixture_meV_per_atom": 234}, "measured": ["Measured at an unlisted temperature: a = 7.276 Å, b = 10.159 Å, c = 16.055 Å and β = 112.55° (Yang et al., CrystEngComm, 2011; COD 7205054). The relaxed volume is 2.9% smaller. In the measured cell, the relaxed fractional coordinates put every atom but H within 0.14 Å of its measured place, and every H within 0.24 Å. A measured place of H is often rough, above all where it was found with X-rays, which hardly see H and put it too near the atom that it is bonded to.", "Measured: volume 14.42 Å³/atom (296 K, diffraction)."], "notes_on_the_results": {"notes": ["DFT reaches this structure both by itself and after a learned potential has taken the relaxation's first steps. No distortion of lower symmetry was looked for, except any that an order of spins or orbitals brings, so the crystal may be unstable against one.", "The strongest bonds, judged by their lengths, form layers, and the shortest contact between those is N–H at 1.74 Å. Between atoms other than H it is O–N at 2.73 Å.", "No moments survive from a start with parallel spins.", "The band gap is direct, at Γ.", "Its band edges weren't searched for again with spin–orbit coupling, so its gap with that may be too wide."]}, "run_times": {"relaxation_and_ground_state": ["The learned potential PET-MAD, first guess at the structure, which DFT may not use (76 atoms): 22 s on 4 vCPUs (Intel Xeon).", "r²SCAN+rVV10 single point, 3 runs (76 atoms): from 11 s (6 k-points) to 22 s (12 k-points, spin-polarised) on 16 vCPUs (AMD EPYC), summing to 54 s.", "r²SCAN+rVV10 relaxation, 3 runs (76 atoms): from 32 s (40 k-points, 2 steps) to 66 s (12 k-points, 14 steps) on 16 vCPUs (AMD EPYC), summing to 2.3 min.", "r²SCAN+rVV10 single point with band energies, 2 runs (76 atoms, 12 k-points): 20 s (bands at 5 k-points) and 30 s (bands at 32 k-points) on 16 vCPUs (AMD EPYC).", "r²SCAN+rVV10+SOC single point with band energies (76 atoms, 6 k-points, bands at 11 k-points): 59 s on 16 vCPUs (AMD EPYC).", "Together these used 82 vCPU-minutes."]}}